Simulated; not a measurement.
{"formula": "Mg2TiO4", "space_group": "P4_122", "property": "point defect", "of": {"defect": "O vacancy", "site": ["O", "8d", 0.0266, 0.2627, 0.7523]}, "method": {"name": "r²SCAN supercell at one k-point, searched from several starting structures in PBEsol, corrected for its size, and set against HSE06's band edges", "program": "VASP 6.6.1, with our DFT code for the band edges and the permittivity, and pydefect 0.10.1 for the correction", "known_error": "Seven anion vacancies' levels were 0.6 eV from measured ones on average; formation energies were 0.5 eV off for Schottky and Frenkel pairs, nearly all in halides, and a like calculation of neutral oxygen vacancies was 0.8 eV off."}, "notes": ["Only the nearest neighbours are listed, so longer bonds may be left out. In such a compound of Ti, HSE06's gap may be too wide as well as too narrow, and the levels' depths err with it. The edges' error also passes into the formation energies of charged states, and of those with a shallow or localised carrier.", "The remaining notes are on the crystal's structure and ground state.", "In a wide-gap oxide of Ti, V, Nb, Ta, Mo or W, the gap in r²SCAN is typically 0 to 15% below the measured edge of absorption, by our tests."], "caution": "Some of these results are doubtful; see the notes after them.", "structure": {"cell": {"a": 5.978, "c": 8.396}, "sites": [["Mg", "4a", 0, 0.2485, 0], ["Mg", "4c", 0.2521, 0.2521, 0.375], ["Ti", "4b", 0.5, 0.2365, 0], ["O", "8d", 0.0266, 0.2627, 0.7523], ["O", "8d", 0.2607, 0.4831, 0.9834]], "relaxed_in": "r²SCAN", "starting_structure": "a calculated one from the Materials Cloud three-dimensional crystals database, as copied in the data set Massive Atomic Diversity"}, "values": {"host_band_gap_eV": 5.23, "stable_charges": [2, 1, 0], "further_charges_may_be_stable": true, "transition_levels": [{"charges": "+2/+1", "above_valence_band_eV": 3.7, "below_conduction_band_eV": 1.53}, {"charges": "+1/0", "above_valence_band_eV": 4.06, "below_conduction_band_eV": 1.17}], "formation_energy_with_fermi_level_at_valence_band_top_eV": {"+2": -5.68, "+1": -1.98, "0": 2.09}, "formation_energy_with_fermi_level_in_mid_gap_eV": -0.45, "growth_for_these_energies": {"favours_the_defect": "most", "chemical_potentials_from_elements_at_0_K_eV": {"O": -4.65}, "in_equilibrium_with": ["the phases into which the crystal would decompose, in its place", "solid MgO from the Materials Project", "solid TiO from the Materials Project"]}, "opposite_growth": {"chemical_potentials_from_elements_at_0_K_eV": {"O": -1.1}, "in_equilibrium_with": ["the phases into which the crystal would decompose, in its place", "O₂ gas at 1000 K and 1 bar"], "adds_to_formation_energy_eV": 3.55}, "unpaired_electrons": {"+2": 0, "+1": 1, "0": 0}, "capture_of_a_carrier": {"charge_before": 1, "captures": "hole", "zero_phonon_line_eV": 3.7, "relaxation_energy_eV": 1.55, "mean_phonon_energy_meV": 55, "huang_rhys_factor": 28.3, "classical_barrier_to_nonradiative_capture_eV": 0.75, "emission_peak_if_radiative_eV": 2.16, "emission_width_at_300_K_eV": 0.77}}, "ground_state": {"method": "r²SCAN", "program": "our DFT code", "energy_above_hull_meV_per_atom": 5, "magnetic_order": "none"}, "notes_on_the_results": {"notes": ["Charges from +2 to 0 were calculated, in a supercell of 112 atoms whose images lie 11.9 Å apart. There, at one mean-value k-point, away from Γ, VASP relaxed eight defect structures with PBEsol, and then, with r²SCAN, the best at each charge that the defect held. A relaxation stops, often at its first step in the second functional, once it is predicted to gain under 4 meV more in the first or 8 meV in the second, and that gain is counted. One that runs out of steps may have up to 50 meV left. The size correction (after Kumagai and Oba) uses a static permittivity of 13.0 to 18.7 by axis. Of two sites it is on the one that is lowest at a charge of +2, by 0.03 eV in PBEsol. Its other charges were started only there, and on another site its levels may differ.", "Aligned by the mean electrostatic potential, HSE06's valence-band top lies 0.74 eV below r²SCAN's, and its conduction-band bottom 0.54 eV above r²SCAN's, whose gap is 3.95 eV with the supercell's settings. Unless it is said below, a deep level stays put while those edges move, so its depth changes by that edge's shift.", "At a charge of +2, one Mg atom nearby moves 1.0 Å away from the site, and then has 3 O at 1.93 Å. At a charge of +1, with one unpaired electron and 35% of the atoms' spin on one Ti, its nearest Ti (at first 1.89 Å away) moves about 0.2 Å outwards, and its 3 nearest Mg (at first 1.98 to 2.09 Å away) move about 0.1 Å outwards. At a charge of 0, its nearest Ti (at first 1.89 Å away) moves about 0.05 Å outwards, and its 3 nearest Mg (at first 1.98 to 2.09 Å away) move by under 0.05 Å on average.", "These energies put the crystal 5 meV per atom above its competing phases of other formulas, which is within the functional's error, so it is taken as level with them, which narrows the chemical potentials' range or fixes them.", "At a charge of +1 the defect can capture a hole from the valence-band top, which frees 3.70 eV. The atoms then move, by 5.0 amu^½ Å in mass-weighted distance, and give 1.55 eV to phonons, so the emission peaks at 2.16 eV. Of that relaxation, 0.44 eV is the correction for the cell's size, mostly for the ions' polarisation beyond it. The motion and its forces are only those within the cell. By the forces that set off that motion, the phonons' mean energy is 55 meV, and so the Huang–Rhys factor is 28. That makes the band 0.68 eV wide at half its height in the cold, and 0.77 eV at 300 K. The two states' parabolas cross 0.75 eV up, which is the classical barrier to capture without light. Any error in HSE06's gap passes into these energies. Stiff modes rule the phonons' mean energy, so the Huang–Rhys factor is a lower bound. The hole is taken from its band's edge, though by this method it first traps itself in this crystal, by 0.76 eV, which would lower the zero-phonon line by as much. In our tests in GaN, this method's emission peaks were 0.15 to 0.9 eV too low.", "No run was made at a negative charge, since the search stops where PBEsol shows no level of the defect's own for more electrons, so such a state isn't ruled out.", "O₂ is taken as no richer than at 1000 K and 1 bar, and all else is at 0 K. With the Fermi level less than 2.84 eV above the valence-band top its energy is below zero, so it would form until it had pushed the Fermi level back."]}, "run_times": {"this_property": ["Our DFT code, r²SCAN single point (28 atoms, 36 k-points): 13 s on 4 vCPUs (AMD EPYC).", "Our DFT code, HSE06 single point (28 atoms, 32 k-points): 52 s on 16 vCPUs (AMD EPYC).", "Our DFT code, r²SCAN single point with band energies (28 atoms, 64 k-points, bands at 4 k-points): 22 s on 4 vCPUs (AMD EPYC).", "Our DFT code, r²SCAN DFPT Γ-point phonons, permittivity and Born charges with their ground state (28 atoms, 36 k-points, further k-points of its own for the field's response): 76 s on 16 vCPUs (AMD EPYC).", "pydefect, finite-size charge corrections, 9 runs: 2 to 3 s each on 4 vCPUs, summing to 21 s.", "Its runs, timed or not, include those on the perfect crystal, and any on an element, but not those behind its hull of competing phases."]}}